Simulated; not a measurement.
{"formula": "BiGaO3", "space_group": "Pmc2_1", "property": "electric field gradients and quadrupole couplings", "method": {"name": "r²SCAN", "program": "dft", "known_error": "In our tests on 74 crystals, 83 quadrupole couplings of various elements lay typically 10% from the measured ones, and within 25% four times in five, though small ones can be far off."}, "notes": ["The gradients are for atoms at rest. Vzz is the tensor's principal value of largest size. A coupling is the size of eQVzz/h, for the isotope's tabulated quadrupole moment Q (Stone, IAEA, INDC(NDS)-0833, 2021, and for Bi arXiv:2503.19488). A site's number counts its element's sites in the structure's order. The gradients are calculated with harder PAW data than usual, which can change the gradients at elements other than Bi by about a tenth.", "Spin–orbit coupling is left out, which can move the gradients at and beside Bi. In our tests it moved some heavy elements' by next to nothing, and Bi's in Bi₂Se₃ by over half.", "The remaining notes are on the crystal's structure and ground state.", "With spin–orbit coupling a gap in r²SCAN is usually too narrow, so it needn't be nearer the real one than the gap without."], "caution": "The crystal's structure or ground state is in some doubt; see the notes after the results.", "values": {"sites": {"Bi": {"Vzz_1e21_V_per_m2": -34.9, "asymmetry": 0.4, "Vzz_axis": "at 25° to its shortest bond (to O)", "isotope": "209Bi", "quadrupole_coupling_size_MHz": 356, "highest_NQR_line_MHz": 58.5}, "Ga": {"Vzz_1e21_V_per_m2": 3.25, "asymmetry": 0.29, "isotope": "69Ga", "quadrupole_coupling_size_MHz": 13.5, "highest_NQR_line_MHz": 6.82}, "O1": {"Vzz_1e21_V_per_m2": -5.51, "asymmetry": 0.15, "isotope": "17O", "quadrupole_coupling_size_MHz": 3.41, "highest_NQR_line_MHz": 1.02}, "O2": {"Vzz_1e21_V_per_m2": -4.01, "asymmetry": 0.12, "isotope": "17O", "quadrupole_coupling_size_MHz": 2.48, "highest_NQR_line_MHz": 0.743}, "O3": {"Vzz_1e21_V_per_m2": 6.01, "asymmetry": 0.3, "isotope": "17O", "quadrupole_coupling_size_MHz": 3.72, "highest_NQR_line_MHz": 1.1}}}, "structure": {"cell": {"a": 3.641, "b": 5.855, "c": 6.032}, "sites": [["Bi", "2a", 0, 0.1735, 0], ["Ga", "2b", 0.5, 0.3084, 0.4327], ["O", "2a", 0, 0.2294, 0.3598], ["O", "2b", 0.5, 0.0381, 0.6175], ["O", "2b", 0.5, 0.4377, 0.1147]], "relaxed_in": "r²SCAN", "starting_structure": "a calculated one from the Alexandria database"}, "ground_state": {"method": "r²SCAN", "program": "dft", "energy_above_hull_meV_per_atom": 42, "magnetic_order": "none"}, "notes_on_the_results": {"notes": ["By Löwdin's projections, Bi's p orbital along the axis of Vzz holds 0.62 electrons, and the two across it 0.51 each on average. These counts move charge from anions to cations, so they compare only between sites with like neighbours, and to about 0.03 electron. In our tests an imbalance of under 0.2 electron followed the gradient poorly.", "The remaining notes are on the crystal's structure and ground state.", "Another structure of this formula, a measured one (COD 4002370) in space group Pcca, lies 26 meV per atom below the crystal.", "Without spin–orbit coupling, a wide gap in r²SCAN of an oxide of Bi is typically within about 10% of the measured edge of absorption."]}, "run_times": {"this_property": ["r²SCAN single point with electric field gradients (10 atoms, 300 k-points, 800 eV cutoff): 42 s on 4 vCPUs (AMD EPYC).", "r²SCAN single point (10 atoms, 300 k-points): 24 s on 4 vCPUs (AMD EPYC).", "Together these used 4.4 vCPU-minutes."]}}